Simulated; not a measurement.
{"formula": "Ti2Fe3Ir", "space_group": "P6_3/mmc", "property": "electric field gradients and quadrupole couplings", "method": {"name": "r²SCAN", "program": "dft", "known_error": "These runs use the DFT code's usual PAW data, as the ground state did."}, "notes": ["The gradients are for atoms at rest. Vzz is the tensor's principal value of largest size. A coupling is the size of eQVzz/h, for the isotope's tabulated quadrupole moment Q (Stone, IAEA, INDC(NDS)-0833, 2021).", "Spin–orbit coupling is left out, which can move the gradients at and beside Ir. In our tests it moved some heavy elements' by next to nothing, and Bi's in Bi₂Se₃ by over half.", "The gradients are those of the magnetic state, whose order, uneven filling of the orbitals or slight distortion can give a site a gradient or an asymmetry that the structure's symmetry forbids. Where it makes a site's atoms differ, the largest is given. An NQR line leaves out the hyperfine field of that order, which would split it.", "The remaining notes are on the crystal's structure and ground state.", "r²SCAN puts the magnetic metals Cr, Fe and Co too low in energy beside many of their compounds, so one that has been made can seem unstable, most of all where that element is among its competing phases.", "r²SCAN can give a metal moments that are too large, or that the real one lacks, and can choose the wrong order."], "caution": "Some of these results are doubtful; see the notes after them.", "structure": {"cell": {"a": 4.843, "c": 8.204}, "sites": [["Ti", "4f", "1/3", "2/3", 0.0578], ["Fe", "6h", 0.8288, 0.6576, 0.25], ["Ir", "2a", 0, 0, 0]], "relaxed_in": "r²SCAN", "starting_structure": "a calculated one from the Alexandria database"}, "values": {"sites": {"Ti": {"Vzz_1e21_V_per_m2": 0.45, "asymmetry": 0.0, "isotope": "49Ti", "quadrupole_coupling_size_MHz": 2.7, "highest_NQR_line_MHz": 0.579}, "Fe": {"Vzz_1e21_V_per_m2": -5.22, "asymmetry": 0.86}, "Ir": {"Vzz_1e21_V_per_m2": -15.4, "asymmetry": 0.0, "Vzz_axis": "along c", "isotope": "191Ir", "quadrupole_coupling_size_MHz": 304, "highest_NQR_line_MHz": 152}}}, "ground_state": {"method": "r²SCAN", "program": "dft", "energy_above_hull_meV_per_atom": 94, "magnetic_order": "ferrimagnetic"}, "notes_on_the_results": {"notes": ["By Löwdin's projections in the DFT code, Ir's d orbitals hold 8.06 electrons, and dxy + dx²−y² − (dxz + dyz)/2 − dz² is +0.02, with z along the axis of Vzz. These counts move charge from anions to cations, so they compare only between sites with like neighbours, and to about 0.03 electron. A positive imbalance makes Vzz more positive, but uneven p orbitals, which aren't counted, often outweigh it.", "The gradient at Ir is less sure than the known error says.", "At Ti and Fe, a coarser mesh of k-points may change the gradient by up to a quarter, or by 0.04 × 10²¹ V/m² where it is small.", "Where the asymmetry is near 1, Vzz's sign and axis say little."]}, "run_times": {"this_property": ["r²SCAN single point with electric field gradients (12 atoms, 1,352 k-points, spin-polarised): 6.7 min on 4 vCPUs (Intel Xeon).", "r²SCAN single point with electric field gradients on a coarser k-mesh as a check (12 atoms, 600 k-points, spin-polarised): 4.6 min on 4 vCPUs (Intel Xeon).", "r²SCAN single point (12 atoms, 600 k-points, spin-polarised): 28 s on 16 vCPUs (Intel Xeon).", "Together these used 53 vCPU-minutes."]}}